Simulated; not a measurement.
{"formula": "BaAg6Sn6", "space_group": "Immm", "property": "optical response and colour of a metal", "method": {"name": "r²SCAN", "program": "dft", "known_error": "In our tests on 21 metals, its reflectance near 633 nm missed the measured one by 4 percentage points in the median, but by 19 to 28 in copper, TiN and AuAl₂, and in an earlier test by 38 in VN."}, "notes": ["The spectrum is that of independent particles, without local fields or spin–orbit coupling. The free electrons' damping isn't calculated, but taken as 0.1 eV. The transitions between bands are smeared by 0.1 eV, and their lifetimes, which would smooth peaks and dips, are left out.", "A reflectance is a flat surface's at normal incidence, and the colour is that of its mirror reflection in daylight. They and ε are means over polarisations. The film is free-standing and has that mean ε, and the sunlight is AM1.5G. The sphere is far smaller than the wavelength, and a value for a range is a mean over photon energy.", "r²SCAN puts the filled d bands of Ag too high, so any transitions from them begin too low, in a true metal by some tenths of an eV.", "The lowest plasmon is taken as the first energy at which ε₁ rises through zero with an ε₂ under 2, or under 5 if that zero is sharp. The strongest peak of energy loss can lie far higher. Over 8 eV ε₁ often grazes zero, so the plasmon can be many eV wide, and another zero could have counted. Its energy hasn't been tested against measurement.", "The remaining notes are on the crystal's structure and ground state.", "r²SCAN puts grey tin, the reference for Sn, about 0.1 eV per atom too far below white tin, the metal (against the real difference in Mehl et al., arXiv:2010.07168). So a metal's formation energy can be about 0.1 eV too high for each Sn atom, as our fit to measured intermetallics also finds, with a wide scatter. That changes its energy above the hull only where elemental Sn is a competing phase."], "values": {"unscreened_plasma_energy_of_free_electrons_eV": 4.7, "least_unscreened_plasma_energy_over_polarisations_eV": 4.56, "polarisation_of_plasmon_and_onset": "none, as they are those of the mean ε", "lowest_plasmon_eV": 11.7, "interband_onset_eV": null, "reflectance_percent": {"450 nm": 65, "550 nm": 68, "633 nm": 68, "650 nm": 69}, "permittivity_at_633_nm": {"ε1": -12, "ε2": 24}, "interband_ε2": {"0.5 eV": 113, "0.75 eV": 65, "1 eV": 42, "1.25 eV": 36, "1.5 eV": 32, "2 eV": 23, "3 eV": 13, "5 eV": 3.8}, "plasmonic_quality_−ε1/ε2_at_633_nm": 0.51, "colour_CIELAB": {"L*": 86, "a*": -1, "b*": 1, "C*": 1}, "sunlight_absorbed_by_an_opaque_piece_percent": 30, "daylight_through_a_10_nm_film_percent": 18, "width_of_hyperbolic_range_eV": 0.0, "absorption_of_a_small_sphere_in_water_um2_per_um3": {"400 to 700 nm": 13, "700 to 1350 nm": 3.7}, "mean_interband_ε2_from_800_to_2500_nm": 52}, "structure": {"cell": {"a": 6.043, "b": 9.708, "c": 10.209}, "sites": [["Ba", "2a", 0, 0, 0], ["Ag", "4h", 0, 0.2608, 0.5], ["Ag", "8k", 0.25, 0.25, 0.25], ["Sn", "4g", 0, 0.3503, 0], ["Sn", "4i", 0, 0, 0.3461], ["Sn", "4j", 0.5, 0, 0.1814]], "relaxed_in": "r²SCAN", "starting_structure": "a calculated one from the Alexandria database"}, "ground_state": {"method": "r²SCAN", "program": "dft", "energy_above_hull_meV_per_atom": 83, "magnetic_order": "none"}, "notes_on_the_results": {"notes": ["The free electrons' plasma energy is 4.70 eV (4.8 along a, 4.6 along b and 4.7 along c). With the transitions between bands, the lowest plasmon lies at 11.70 eV, where the mean ε₁ rises through zero and ε₂, with the free electrons' part, is 0.91.", "The mean ε₂ of the transitions between bands is already over 1 at 0.3 eV, the lowest energy that is looked at, so no onset is given. A clear window, in which it stays under 1 just above the plasmon, is looked for only where the plasmon lies under 5 eV.", "At 633 nm, depending on the polarisation, it reflects 67% along a, 65% along b and 72% along c, a contrast of 7 points.", "The absorption of a small sphere of it in water has no strong, clear peak between 0.5 and 5 eV, but rises to 145 μm² per μm³ by 5 eV. The sphere's plasmon needs ε₁ near −3.5 and a small ε₂."]}, "run_times": {"this_property": ["r²SCAN single point with independent-particle optics (13 atoms, 256 k-points, 128-point k-mesh for the optics, 195 bands, k·p interpolation between the k-points): 4.2 min on 4 vCPUs (Intel Xeon)."]}}